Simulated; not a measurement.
{"formula": "Y2RhIr3", "space_group": "R-3m", "property": "relaxed structure and formation energy", "method": {"name": "r²SCAN", "program": "dft", "known_error": "On alloys and other crystals with few anions or none in our tests, it missed measured formation enthalpies by 0.05 eV per atom and volumes by 1.5% on average. Its competing phases and elements may have used any of our builds. Put on one zero, their energies agreed within 0.13 meV per atom in nine of ten, but about one magnetic run in fifty ended in another state."}, "notes": ["A learned potential took the relaxation's first steps, and DFT finished it. No distortion of lower symmetry was looked for, except any that an order of spins or orbitals brings, so the crystal may be unstable against one.", "The values with spin–orbit coupling rest on a further run, with no atom moved. All the others leave it out.", "The hull is built from a list of measured and predicted phases of these elements, in the same method. Most of those were relaxed by a learned potential and then loosely by DFT, which in a few left the potential's cell as it was.", "In our tests the cohesive energies of 22 transition metals missed by 0.4 eV per atom on average, and a compound carries its elements' errors in proportion.", "The states at the Fermi level are averaged over about 0.1 eV.", "The formation energy is relative to hcp Y (ferromagnetic in r²SCAN, unlike the real metal; the moments lower that metal by about 40 meV per Y atom), fcc Rh and fcc Ir.", "Our list of phases has no other structure of this formula, so none was compared."], "structure": {"cell": {"a": 5.324, "c": 13.03}, "sites": [["Y", "6c", 0, 0, 0.3756], ["Rh", "3a", 0, 0, 0], ["Ir", "9d", 0.5, 0, 0.5]], "relaxed_in": "r²SCAN", "before_relaxation": {"source": "a calculated one from the Alexandria database", "space_group": "R-3m", "cell": {"a": 5.358, "c": 13.152}, "sites": [["Y", "6c", 0, 0, 0.3756], ["Rh", "3a", 0, 0, 0], ["Ir", "9d", 0.5, 0, 0.5]]}}, "values": {"formation_energy_eV_per_atom": -0.853, "energy_above_hull_meV_per_atom": 0, "cohesive_energy_eV_per_atom": 6.7, "band_gap_eV": 0.0, "states_at_fermi_level_per_eV_per_atom": 0.52, "unenhanced_sommerfeld_coefficient_mJ_per_K2_per_mol_of_atoms": 1.22, "density_g_per_cm3": 13.35, "volume_Å3_per_atom": 17.77, "magnetic_order": "none", "formation_energy_with_spin_orbit_eV_per_atom": -0.861, "band_gap_with_spin_orbit_eV": 0.0, "states_at_fermi_level_with_spin_orbit_per_eV_per_atom": 0.61, "dimensions_of_bonding": 3, "is_polar": false, "nearest_neighbours_Å": {"Rh–Ir": 2.66, "Y–Ir": 3.12}, "neighbours": {"Y": "9 Ir (6 at 3.12 and 3 at 3.13 Å), 3 Rh at 3.12 Å and 4 Y (1 at 3.24 and 3 at 3.27 Å)", "Rh": "6 Ir at 2.66 Å and 6 Y at 3.12 Å [icosahedron]", "Ir": "2 Rh at 2.66 Å, 4 Ir at 2.66 Å and 6 Y (4 at 3.12 and 2 at 3.13 Å) [icosahedron]"}, "lowest_mixture_of_other_formulas": [{"formula": "YIr2", "space_group": "Fd-3m", "share_of_atoms": 0.5, "formation_energy_eV_per_atom": -0.872, "structure_is_from": "the Materials Project"}, {"formula": "YRhIr", "space_group": "Imma", "share_of_atoms": 0.5, "formation_energy_eV_per_atom": -0.83, "structure_is_from": "Alexandria"}], "energy_above_that_mixture_meV_per_atom": -2}, "notes_on_the_results": {"notes": ["The relaxed crystal is itself among the listed phases, one from Alexandria.", "No lower state came from starting with parallel or opposed spins."]}, "run_times": {"relaxation_and_ground_state": ["The learned potential PET-MAD, first guess at the structure, which DFT may not use (6 atoms): 11 s on 4 vCPUs (AMD EPYC).", "r²SCAN single point, 10 runs: from 7 s (6 atoms, 7×7×7 k-mesh, light settings) to 24 s (12 atoms, 200 k-points, spin-polarised, light settings) on 4 vCPUs (AMD EPYC), summing to 1.9 min.", "r²SCAN single point, 3 runs (12 atoms, spin-polarised, light settings): from 12 s (200 k-points) to 20 s (216 k-points) on 16 vCPUs (AMD EPYC), summing to 49 s.", "r²SCAN relaxation (6 atoms, 7×7×7 k-mesh, 5 steps): 12 s on 4 vCPUs (AMD EPYC).", "r²SCAN single point with band energies (6 atoms, 432 k-points, bands at 209 k-points): 15 s on 4 vCPUs (AMD EPYC).", "r²SCAN single point with density of states (6 atoms, 6×6×6 k-mesh, 12×12×12 k-mesh for the density of states): 14 s on 4 vCPUs (AMD EPYC).", "r²SCAN+SOC single point with density of states (6 atoms, 6×6×6 k-mesh, 12×12×12 k-mesh for the density of states): 15 s on 16 vCPUs (AMD EPYC).", "Together these used 28 vCPU-minutes."]}}